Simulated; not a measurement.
{"fragment": "CH2CCH", "formula": "C3H3", "covered_by": "Al(CH3)*, 6 in the cell, or 5.9 a nm²", "face": "RhAl(110)", "about": "Part of a network of reactions for the thermal atomic layer deposition of RhAl on itself. The slab was cut from the crystal at rev-vdW-DF2's lattice (a = 2.990 Å), and is 6.4 Å thick, with its lowest 50% of atoms held and Al and Rh outermost. In rev-vdW-DF2 it had the lowest surface energy of 8 endings of 5 low-index faces that aren't polar, each in its smallest cell, at chemical potentials midway between those of the film's equilibria with its two neighbouring solids. In rev-vdW-DF2's tests of this slab with Cl, CO and an adatom, a finer k-mesh than the energies' moved an energy of adsorption by up to 0.04 eV (2.3%), a wider cell (where the site was the same) by 0.009 eV (0.5%), and more held layers by 0.06 eV (3.7%), where the percentages are of those energies' mean size.", "method": "Plane-wave PAW DFT in our DFT code. rev-vdW-DF2 made the structures and vibrations, from starts that learned potentials proposed, and r²SCAN+rVV10, optB88-vdW and RPBE are single points on those structures. optB88-vdW is close kin to rev-vdW-DF2, so their agreement shows little. RPBE has no dispersion, so it binds large fragments too weakly, to the slab and to each other. A star marks what is adsorbed. Energies are electronic, with no zero-point energy unless they say so. PET-MAD ran with D3 dispersion. The slab is Al32Rh32, with its lowest 32 atoms held, in a cell of 1.01 nm² by 25 Å, with a dipole correction. Its k-mesh is 2×2 shifted for structures and 3×3 for energies, which are extrapolated from a Gaussian smearing of 0.2 eV. Each energy had a search for lower electronic states. rev-vdW-DF2's also tested for a magnet, and the other methods have spin only where it found one. In a bond or a structure the slab's atoms are marked (s) and the layer's (l), and z is from the slab's highest atom under the layer alone. Atoms count as bonded within 1.22 times the sum of their covalent radii plus 0.1 Å, and hollows of different stacking aren't told apart. Wavenumbers are with the slab held still, so by the reduced mass the stretch of a bond to one of its atoms is too low, by up to about half where that atom is much the lighter. The layer is held still too, so the stretch of a heavy atom's bond to one of its light atoms can be several times too low. The layer's copies are spectators, and whatever the equation names is added to them. Every structure has that same count, which stay whole on the slab but are arranged anew, and its energy is taken against the layer alone, as its own search arranged it, which needn't be the lowest way. What is added can squeeze the spectators into the rest of a small cell, which can cost more than on a wide face at this coverage. Only a metal atom that is added, bare or in a complex, may bond to spectators, and not if one of its ligands is their like. Any other bond to one counts as another species, and so as another step. Whether such a layer would form, or last at a process's temperature, isn't tested here.", "the_layer_alone_in_rev-vdW-DF2": {"copies_by_their_bonds": {"Al to 2 Al and 2 Rh": 6}}, "known_errors": ["Against 9 binding energies of H, O and small molecules on Ru, Rh and Ir, derived from measurements, the mean absolute error was 0.33 eV (29% of the mean size) in rev-vdW-DF2, 0.49 (43%) in r²SCAN+rVV10, 0.33 (29%) in optB88-vdW and 0.29 (25%) in RPBE. In rev-vdW-DF2, all of them were too strong. RPBE's error is mostly that of NH₃ and two alkanes, which it binds too weakly or not at all. In rev-vdW-DF2, 7 differences between them of over 0.2 eV (0.61 on average) were 25% off, and 100% had the right sign. So rev-vdW-DF2 missed our pass mark (0.2 eV and 25%, with differences under 50% off and 85% right in sign). Trends between faces are barely tested. No measured case had a halogen, a precursor or a large ligand, or was on Mo or a compound.", "That check is of clean faces. Among spectators only two values were checked, water's binding among O on Ru and CO's barrier to burning among O on Rh (with 0.44 of a layer, against the measured 0.5), and the mean absolute error was 0.18 eV (20% of the mean size) in rev-vdW-DF2, 0.33 (37%) in r²SCAN+rVV10, 0.18 (21%) in optB88-vdW and 0.27 (30%) in RPBE. These are too few for a pass.", "A lower arrangement may exist. A fragment that is no step's reactant has seldom had such a start.", "Of 161 random states and tops on covered faces, a search twice as long from another seed found one lower by over 0.1 eV for 29 (18%), by 1.12 eV at most, and only a higher one for 25. It found one for 1 of the 2 that had none.", "In 14 random cases with no spin in the narrower cells, VASP's r²SCAN+rVV10 gave the saddles' heights over their two ends within 0.008 eV of this program's on average (1.0% of their mean size), and 0.04 eV at worst."], "search": "The learned potential PET-MAD relaxed 72 starts, and then 32 changes to the lowest. Some were set aside, as it bonded to a spectator (33 starts). Another learned potential relaxed the lowest again. DFT relaxed 5 of the proposed structures.", "reaction": "3 CH4(g) → CH2CCH* + 4.5 H2(g)", "its_energy_eV": {"covered": {"rev-vdW-DF2": 5.11, "r²SCAN+rVV10": 5.49, "optB88-vdW": 5.16, "RPBE": 6.56, "range": "1.45 eV, 26% of their mean size (0.38 eV without RPBE)", "signs": "agree"}, "clean": {"rev-vdW-DF2": 3.29, "r²SCAN+rVV10": 3.54, "optB88-vdW": 3.37, "RPBE": 4.31}}, "rise_from_the_clean_face_eV": {"rev-vdW-DF2": 1.82, "r²SCAN+rVV10": 1.95, "optB88-vdW": 1.79, "RPBE": 2.25, "range": "0.46 eV, 24% of their mean size (0.16 eV without RPBE)", "signs": "agree"}, "in_rev-vdW-DF2": {"bonded": "C to 1 Al and 2 Rh; C to 1 Al and 1 Rh", "bonded_on_the_clean_face": "C to 2 Al and 1 Rh (×2); C to 1 Rh", "bonds_to_the_slab_Å": {"C1–Rh(s)": [2.16, 2.24], "C1–Al(s)": [2.24], "C3–Rh(s)": [2.1], "C3–Al(s)": [2.44]}, "own_bonds_Å": {"C1–H2": 1.11, "C1–C3": 1.41, "C3–C4": 1.35, "C4–H5": 1.09, "C4–H6": 1.09}, "bader_charge_e": -1.05, "bader_charges_e": {"C1": -0.58, "H2": 0.01, "C3": -0.46, "C4": -0.07, "H5": 0.04, "H6": 0.01}, "work_function_eV": {"the_layer_alone": 3.98, "with_it": 3.81}, "wavenumbers_cm-1": "127 172 262 300 320 386 482 602 752 770 955 1030 1062 1391 1582 2849 3025 3117", "to_the_nearest_spectators_Å": ["C3–Al(l) 2.61", "H6–Al(l) 2.64", "C1–Al(l) 2.82"], "structure_Å": "C1 0.00 0.00 1.42; H2 -0.65 0.51 2.16; C3 1.37 -0.09 1.76; C4 2.14 -0.63 2.73; H5 1.71 -1.21 3.55; H6 3.23 -0.53 2.72; Al(s) -1.20 1.03 -0.16; Rh(s) 1.38 1.05 0.00; Rh(s) -0.33 -1.44 -0.16; Al(s) 2.34 -1.47 0.00; Al(l) 2.15 2.39 1.91; Al(l) 5.70 -0.40 1.81; Al(l) -1.19 -2.52 1.82"}, "doubts": ["Some of these results are doubtful; see the notes after them."], "notes_on_the_results": {"doubts": ["In rev-vdW-DF2 1 of 5 starts of CH2CCH* didn't stay as they were. The lowest of those bonded to a spectator, or changed or pushed off one, 0.06 eV below the given state, which may be short-lived."]}, "run_times": ["a search for a fragment's layers with the learned potential PET-MAD (124 atoms): 4,062 s on 16 vCPUs (AMD EPYC).", "anneals by molecular dynamics, and relaxations with a learned potential, and not DFT (94 atoms): 53 s on one shared H100.", "relaxations with a learned potential, and not DFT, 2 runs (94 to 100 atoms): 1 to 2 s each on one shared H100.", "rev-vdW-DF2 relaxation of a slab in our DFT code, 10 runs (94 to 100 atoms): 86 to 373 s each on 16 vCPUs (AMD EPYC, Intel Xeon).", "rev-vdW-DF2 single point on a slab in our DFT code, with a search for lower electronic states, 3 runs (94 to 100 atoms): 23 to 240 s each on 16 vCPUs (AMD EPYC, Intel Xeon).", "a search for a fragment's poses with the learned potential PET-MAD (70 atoms): 281 s on 16 vCPUs (Intel Xeon).", "a search for a fragment's poses among spectators with the learned potential PET-MAD (100 atoms): 324 s on 16 vCPUs (Intel Xeon).", "r²SCAN+rVV10 single point on a slab in our DFT code, with a search for lower electronic states, 2 runs (94 to 100 atoms): 133 to 149 s each on 16 vCPUs (AMD EPYC, Intel Xeon).", "optB88-vdW single point on a slab in our DFT code, with a search for lower electronic states, 2 runs (94 to 100 atoms): 38 to 48 s each on 16 vCPUs (AMD EPYC).", "RPBE single point on a slab in our DFT code, with a search for lower electronic states, 2 runs (94 to 100 atoms): 32 to 44 s each on 16 vCPUs (AMD EPYC, Intel Xeon).", "rev-vdW-DF2 force constants of an adsorbate by finite differences in our DFT code (100 atoms): 629 s on 16 vCPUs (AMD EPYC)."]}